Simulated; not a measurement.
{"formula": "Rb3TlF6", "space_group": "I4/mmm", "property": "electronic permittivity and Born charges", "method": {"name": "HSE06 perturbation theory, with the ions held, on the structure from r²SCAN", "program": "dft", "known_error": "In our tests of HSE06 on 19 crystals without moments, the electronic permittivity was typically 2% from the measured one, and at worst 35% too low."}, "notes": ["The indices and the reflectance, at normal incidence, hold well below the gap and above the vibrations, and the polarisability is by Clausius and Mossotti's relation. A single permittivity is a mean over directions, and the single index and the reflectance follow from the mean electronic permittivity. The principal indices are listed lowest first, and the birefringence is their spread.", "Tensors have x along a and y in the plane of a and b, and a Born tensor is that of the atom at its site's listed position, with a row for each direction of the field. An element's sites are numbered in the structure's order.", "The values leave out spin–orbit coupling.", "The remaining notes are on the crystal's structure and ground state.", "A real form can lie above another if it is made at high pressure or temperature. DFT can also misrank two forms, as r²SCAN puts rutile above anatase, and hcp Co above bcc.", "The gap of a halide in r²SCAN is typically 25 to 35% too narrow, by our tests."], "caution": "Some of these results are doubtful; see the notes after them.", "structure": {"cell": {"a": 6.819, "c": 9.742}, "sites": [["Rb", "2a", 0, 0, 0], ["Rb", "4d", 0, 0.5, 0.25], ["Tl", "2b", 0, 0, 0.5], ["F", "4e", 0, 0, 0.269], ["F", "8j", 0.1876, 0.5, 0]], "relaxed_in": "r²SCAN", "starting_structure": "a calculated one from the Materials Project"}, "values": {"electronic_permittivity": 1.98, "refractive_index": 1.41, "principal_refractive_indices": [1.401, 1.401, 1.419], "birefringence": 0.018, "reflectance_below_the_gap": 0.029, "electronic_polarisability_Å3_per_formula_unit": 13.3, "electronic_permittivity_tensor": [[1.96, 0, 0], [0, 1.96, 0], [0, 0, 2.01]], "born_charges_e": [{"site": "Rb1", "mean": 1.25, "tensor": [[1.12, 0, 0], [0, 1.12, 0], [0, 0, 1.5]]}, {"site": "Rb2", "mean": 1.21, "tensor": [[1.08, 0, 0], [0, 1.08, 0], [0, 0, 1.46]]}, {"site": "Tl", "mean": 3.02, "tensor": [[3.05, 0, 0], [0, 3.05, 0], [0, 0, 2.98]]}, {"site": "F1", "mean": -1.16, "tensor": [[-0.88, 0, 0], [0, -0.88, 0], [0, 0, -1.74]]}, {"site": "F2", "mean": -1.09, "tensor": [[-1.52, 0, 0], [0, -0.77, 0], [0, 0, -0.98]]}]}, "ground_state": {"method": "r²SCAN", "program": "dft", "energy_above_hull_meV_per_atom": 103, "magnetic_order": "none"}, "notes_on_the_results": {"notes": ["The structure's stability wasn't tested in HSE06. In r²SCAN a vibration at Γ is imaginary, at 118i cm⁻¹.", "The remaining notes are on the crystal's structure and ground state.", "The crystal lies 103 meV per atom above another structure of this formula, one built by analogy with a form of Rb₃TlCl₆, in space group P2_1/c."]}, "run_times": {"this_property": ["HSE06 single point (10 atoms, 16 k-points): 7 s on 16 vCPUs (AMD EPYC).", "HSE06 DFPT permittivity and Born charges with their ground state (10 atoms, 16 k-points, further k-points of its own for the field's response): 28 s on 16 vCPUs (AMD EPYC).", "Together these used 9.3 vCPU-minutes."]}}